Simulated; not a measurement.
{"formula": "Ag5Au4Zn4", "space_group": "I4/m", "property": "electric field gradients and quadrupole couplings", "method": {"name": "r²SCAN", "program": "dft", "known_error": "These runs use's own PAW data, which differ from the ground state's."}, "notes": ["The gradients are for atoms at rest. Vzz is the tensor's principal value of largest size. A coupling is the size of eQVzz/h, for the isotope's tabulated quadrupole moment Q (Stone, IAEA, INDC(NDS)-0833, 2021). A site's number counts its element's sites in the structure's order.", "Spin–orbit coupling is left out, which can move the gradients at and beside Au. In our tests it moved some heavy elements' by next to nothing, and Bi's in Bi₂Se₃ by over half."], "caution": "Some of these results are doubtful; see the notes after them.", "structure": {"cell": {"a": 10.194, "c": 4.084}, "sites": [["Ag", "2a", 0, 0, 0], ["Ag", "8h", 0.3116, 0.4465, 0], ["Au", "8h", 0.0916, 0.6226, 0], ["Zn", "8h", 0.142, 0.2359, 0]], "relaxed_in": "r²SCAN", "starting_structure": "a calculated one from the Alexandria database"}, "values": {"sites": {"Ag1": {"Vzz_1e21_V_per_m2": -3.99, "asymmetry": 0.0}, "Ag2": {"Vzz_1e21_V_per_m2": -3.42, "asymmetry": 0.99}, "Au": {"Vzz_1e21_V_per_m2": 4.02, "asymmetry": 0.21, "Vzz_axis": "at right angles to c", "isotope": "197Au", "quadrupole_coupling_size_MHz": 53.2, "highest_NQR_line_MHz": 26.8}, "Zn": {"Vzz_1e21_V_per_m2": 1.73, "asymmetry": 0.94, "isotope": "67Zn", "quadrupole_coupling_size_MHz": 5.11, "highest_NQR_line_MHz": 1.37}}}, "ground_state": {"method": "r²SCAN", "program": "dft", "energy_above_hull_meV_per_atom": 55, "magnetic_order": "none"}, "notes_on_the_results": {"notes": ["By Löwdin's projections in the DFT code, Au's d orbitals hold 9.79 electrons, and dxy + dx²−y² − (dxz + dyz)/2 − dz² is 0.00, with z along the axis of Vzz. These counts move charge from anions to cations, so they compare only between sites with like neighbours, and to about 0.03 electron. A positive imbalance makes Vzz more positive, but uneven p orbitals, which aren't counted, often outweigh it.", "The gradient at Au is less sure than the known error says. Those of linear gold(I) were 11 to 38% too small, and those of square-planar gold(III) up to 1.9 mm/s off, most of all where the measured one is near zero.", "At Ag1, Ag2 and Zn, a coarser mesh of k-points may change the gradient by up to a quarter, or by 0.04 × 10²¹ V/m² where it is small.", "Where the asymmetry is near 1, Vzz's sign and axis say little."]}, "run_times": {"this_property": ["r²SCAN single point with electric field gradients (13 atoms, 1,029 k-points): 60 s on 4 vCPUs (Intel Xeon).", "r²SCAN single point with electric field gradients on a coarser k-mesh as a check (13 atoms, 648 k-points): 72 s on 4 vCPUs (Intel Xeon).", "r²SCAN single point (13 atoms, 648 k-points): 22 s on 16 vCPUs (Intel Xeon).", "Together these used 15 vCPU-minutes."]}}